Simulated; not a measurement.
{"step": "SiH3OC(CH3)(CHC(CH3)(O))* → acac* + SiH3*", "abbreviations": {"acac": "acetylacetonate, C5H7O2"}, "face": "Mo(321)", "about": "Part of a network of reactions for the thermal atomic layer deposition of Mo on itself. The slab was cut from the crystal at rev-vdW-DF2's lattice (a = 3.149 Å), and is 8.2 Å thick, with its lowest 45% of atoms held. It has narrow (110) terraces, between close-packed steps. In rev-vdW-DF2's tests of this slab with Cl, CO and an adatom, a finer k-mesh than the energies' moved an energy of adsorption by up to 0.02 eV (0.9%), a wider cell (where the site was the same) by 0.010 eV (0.5%), and more held layers by 0.007 eV (0.4%), where the percentages are of those energies' mean size.", "method": "Plane-wave PAW DFT in our DFT code. rev-vdW-DF2 made the structures and vibrations, from starts that learned potentials proposed, and r²SCAN+rVV10, optB88-vdW and RPBE are single points on those structures. optB88-vdW is close kin to rev-vdW-DF2, so their agreement shows little, and RPBE has no dispersion, so it binds large fragments too weakly. A star marks what is adsorbed. Each fragment is alone in its cell on a clean face, where a film that grows is crowded and rough. Energies are electronic, with no zero-point energy unless they say so. The slab is Mo66, with its lowest 30 atoms held, in a cell of 1.11 nm² by 25 Å, with a dipole correction. Its k-mesh is 2×2 shifted for structures and 3×3 for energies, which are extrapolated from a Gaussian smearing of 0.2 eV. Each energy had a search for lower electronic states. rev-vdW-DF2's also tested for a magnet, and the other methods have spin only where it found one. Wavenumbers are with the slab held still, so by the reduced mass the stretch of a bond to one of its atoms is too low, by up to about half where that atom is much the lighter. Reactants and products are each at their lowest found, and apart, from runs that aren't among those timed here. For a metal complex that any cycle doses, a whole silane, H2, O2, O3 and N2O, that is only among the forms in which it lands from the gas. Free molecules and solids were relaxed in rev-vdW-DF2 too, in cells and meshes of their own, and each method has one cutoff for them and the slab. Atoms count as bonded within 1.22 times the sum of their covalent radii plus 0.1 Å, and hollows of different stacking aren't told apart.", "search": "The learned potential PET-MAD began 18 scans and 40 guesses with the bonds half made, and refined the lowest, which it also tried at 24 other places. Another learned potential climbed from 32 copies of the lowest tops. DFT tried 2 of the lowest paths, and a lower one may exist. Moves between sites and conformers are taken to be faster than the step. One calculator jumped between all these structures, which is the likely cause of any warning on its trajectory's energy.", "known_errors": ["Against 15 barriers of small molecules on Ru, Rh, Ir and NiAl, derived from measurements (three are those of functionals that match molecular beams, one of them RPBE), the mean absolute error was 0.41 eV (46% of the mean size) in rev-vdW-DF2, 0.50 (55%) in r²SCAN+rVV10, 0.35 (39%) in optB88-vdW and 0.16 (18%) in RPBE. On average rev-vdW-DF2 put the 7 from the gas 0.56 eV (77%) too low, the 5 splittings on the surface 0.29 eV (31%) too low and the 3 recombinations 0.28 eV (22%) too high. In rev-vdW-DF2, 29 differences between them of over 0.2 eV (0.87 on average) were 58% off, and 86% had the right sign. So rev-vdW-DF2 missed our pass mark (0.2 eV and 25%, with differences under 50% off and 85% right in sign). RPBE met it. Trends between faces are barely tested. No measured case had a halogen, a precursor or a large ligand, or was on Mo or a silicide.", "A random 162 steps were searched again on PET-MAD alone, about three times as hard and from another seed. In rev-vdW-DF2 its top was over 0.1 eV lower (about 14% of a typical barrier) in 24, and that much higher in 11. Only 10 of the lower ones were converged saddles that lead to the products, and those were at most 0.5 eV lower.", "As a test of the program alone, VASP made r²SCAN+rVV10 single points on the same structures for 1099 steps of smaller fragments without spin. Its barriers differed from our DFT code's by a mean 0.004 eV (0.6% of their mean size), and by at most 0.03."], "outcome": "The top is a saddle that was converged on DFT's forces, with a negative curvature along its mode. DFT relaxations from its two sides gave the structures before and after it. Those could stop at 0.05 eV/Å, so either may be a shelf and no true minimum.", "top_above_the_reactants_eV": {"rev-vdW-DF2": 0.14, "r²SCAN+rVV10": 0.24, "optB88-vdW": 0.19, "RPBE": 0.45, "range": "0.31 eV, 122% of their mean size (0.10 eV without RPBE)"}, "top_above_the_free_molecule_eV": {"rev-vdW-DF2": -4.08, "r²SCAN+rVV10": -4.54, "optB88-vdW": -3.85, "RPBE": -2.08, "range": "2.46 eV, 68% of their mean size (0.69 eV without RPBE)", "signs": "agree"}, "reaction_energy_eV": {"rev-vdW-DF2": -1.46, "r²SCAN+rVV10": -1.56, "optB88-vdW": -1.38, "RPBE": -1.18, "range": "0.38 eV, 27% of their mean size (0.18 eV without RPBE)", "signs": "agree"}, "rates": {"about": "By transition-state theory, at kT/h over the highest in free energy of the top and the two sides, with no tunnelling, diffusion or count of equivalent paths. Where two fragments meet, a constant is per site, and is to be multiplied by both coverages. The adsorbate's atoms vibrate harmonically on a rigid slab, with imaginary modes and those under 50 cm⁻¹ raised to that, which understates the entropy of what is loosely bound.", "°C": [200, 300, 400], "forward": {"rev-vdW-DF2_zero_point_change_to_the_top_eV": -0.09, "rev-vdW-DF2_prefactor_over_the_top_at_300_°C_per_s": "8.2e+12", "log10_rate_constant_per_s": {"rev-vdW-DF2": [12.2, 12.4, 12.5], "r²SCAN+rVV10": [11.2, 11.5, 11.8], "optB88-vdW": [11.7, 12.0, 12.2], "RPBE": [8.9, 9.7, 10.2], "range": [3.3, 2.7, 2.3], "range_without_RPBE": [1.0, 0.9, 0.7]}}, "backward": {"rev-vdW-DF2_zero_point_change_to_the_top_eV": -0.03, "rev-vdW-DF2_prefactor_over_the_top_at_300_°C_per_s": "9.4e+12", "log10_rate_constant_per_s": {"rev-vdW-DF2": [-3.9, -0.9, 1.2], "r²SCAN+rVV10": [-6.0, -2.7, -0.3], "optB88-vdW": [-3.5, -0.6, 1.4], "RPBE": [-4.1, -1.1, 1.0], "range": [2.5, 2.1, 1.7], "range_without_RPBE": [2.5, 2.1, 1.7]}}, "from_the_gas": {"about": "Of an ideal gas that is trapped at every collision, and then either leaves or takes this step, on 15 sites a nm².", "collisions_per_site_and_s_at_10_Pa": [7100.0, 6400.0, 5900.0], "log10_chance_per_collision": {"rev-vdW-DF2": [0.0, 0.0, 0.0], "r²SCAN+rVV10": [0.0, 0.0, 0.0], "optB88-vdW": [0.0, 0.0, 0.0], "RPBE": [0.0, 0.0, 0.0], "range": [0.0, 0.0, 0.0], "range_without_RPBE": [0.0, 0.0, 0.0]}}}, "in_rev-vdW-DF2": {"apart": {"SiH3OC(CH3)(CHC(CH3)(O))*": "C to 2 Mo; O to 1 Mo; C to 1 Mo; Si to 4 Mo; H to 1 Mo (×3)", "acac*": "C to 1 Mo; O to 2 Mo (×2); C to 2 Mo (×2)", "SiH3*": "Si to 6 Mo; H to 1 Mo (×2)"}, "along_the_path": {"before": {"eV_against_the_top_on_the_structures_mesh": -0.01, "parting_O14–Si15_Å": 1.9, "bonded": "C to 2 Mo; O to 1 Mo (×2); C to 1 Mo (×2); Si to 5 Mo; H to 1 Mo (×3)"}, "top": {"eV_against_the_top_on_the_structures_mesh": 0.0, "parting_O14–Si15_Å": 2.08, "bonded": "C to 2 Mo; O to 1 Mo (×2); C to 1 Mo (×2); Si to 5 Mo; H to 1 Mo (×3)"}, "after": {"eV_against_the_top_on_the_structures_mesh": -0.54, "parting_O14–Si15_Å": 2.93, "bonded": "C to 2 Mo; O to 1 Mo (×2); C to 1 Mo (×2); Si to 3 Mo; H to 1 Mo (×2)"}}, "at_the_top": {"bonds_to_the_slab_Å": {"C5–Mo(s)": [2.43, 2.48], "O6–Mo(s)": [1.96], "C7–Mo(s)": [2.33], "C9–Mo(s)": [2.57], "O14–Mo(s)": [2.13], "Si15–Mo(s)": [2.47, 2.79, 2.79, 2.84, 2.89], "H16–Mo(s)": [1.92], "H17–Mo(s)": [2.01], "H18–Mo(s)": [2.07]}, "own_bonds_Å": {"C1–C5": 1.51, "C5–O6": 1.38, "C5–C7": 1.43, "C7–C9": 1.46, "C9–C10": 1.51, "C9–O14": 1.38, "O14–Si15": 2.08, "Si15–H16": 1.71, "Si15–H17": 1.63, "Si15–H18": 1.62}, "bader_charge_e": -1.71, "bader_charges_e": {"C1": 0.02, "C5": 0.37, "O6": -1.03, "C7": -0.17, "C9": 0.39, "C10": 0.01, "O14": -1.18, "Si15": 1.47}, "work_function_eV": {"clean": 4.45, "with_it": 4.21}, "d_band_centre_of_the_bonded_atoms_when_clean_eV": -0.18, "largest_move_of_a_slab_atom_Å": 0.15, "wavenumbers_cm-1": "85i 84 105 116 131 148 180 210 213 237 245 286 293 317 344 405 442 499 538 582 595 634 705 748 811 825 836 928 958 978 995 1003 1067 1133 1162 1211 1221 1248 1337 1352 1395 1405 1407 1415 1417 1430 1435 2891 2914 2962 2983 2999 3023 3047", "structure_Å": "C1 0.00 0.00 2.88; H2 -0.25 0.09 3.95; H3 0.91 -0.61 2.78; H4 0.21 1.01 2.49; C5 -1.17 -0.62 2.15; O6 -2.28 0.19 2.06; C7 -1.29 -2.05 2.13; H8 -0.53 -2.61 2.68; C9 -2.40 -2.86 1.64; C10 -2.48 -4.26 2.20; H11 -1.50 -4.76 2.21; H12 -2.84 -4.18 3.25; H13 -3.19 -4.88 1.64; O14 -3.60 -2.23 1.40; Si15 -5.58 -2.54 0.83; H16 -7.15 -2.49 1.48; H17 -5.42 -4.00 1.54; H18 -5.52 -0.97 1.21; Mo(s) -2.18 0.39 0.12; Mo(s) -0.26 -1.56 0.10; Mo(s) -3.16 -2.05 -0.68; Mo(s) -6.16 -2.58 -1.58; Mo(s) -5.19 -0.16 -0.67; Mo(s) -8.15 -3.31 0.06; Mo(s) -6.05 -5.19 0.05"}}, "doubts": ["Some of these results are doubtful; see the notes after them."], "notes_on_the_results": {"doubts": ["On PET-MAD the molecule broke as it landed in 79 of 112 tries, so it probably also has a faster way to split than this one."]}, "run_times": ["a search for a fragment's poses with the learned potential PET-MAD (84 atoms): 1,341 s on 16 vCPUs (Intel Xeon).", "a search for a step's saddles with the learned potential PET-MAD (84 atoms): 1,217 s on 16 vCPUs (Intel Xeon).", "rev-vdW-DF2 search for a saddle and its ends in our DFT code, with the learned potential PET-MAD choosing the steps (84 atoms): 869 s on 16 vCPUs (AMD EPYC).", "rev-vdW-DF2 relaxation of a slab in our DFT code (66 atoms): 29 s on 16 vCPUs (AMD EPYC).", "rev-vdW-DF2 single point on a slab in our DFT code, with a search for lower electronic states, 3 runs (66 to 84 atoms): 16 to 327 s each on 16 vCPUs (AMD EPYC).", "r²SCAN+rVV10 single point on a slab in our DFT code, with a search for lower electronic states, 2 runs (66 to 84 atoms): 117 to 362 s each on 16 vCPUs (AMD EPYC, Intel Xeon).", "optB88-vdW single point on a slab in our DFT code, with a search for lower electronic states, 2 runs (66 to 84 atoms): 36 to 61 s each on 16 vCPUs (AMD EPYC).", "RPBE single point on a slab in our DFT code, with a search for lower electronic states, 2 runs (66 to 84 atoms): 34 to 72 s each on 16 vCPUs (AMD EPYC).", "searches for saddles and their ends with a learned potential, and not DFT (84 atoms): 25 s on one shared H100.", "rev-vdW-DF2 force constants of an adsorbate by finite differences in our DFT code, 3 runs (84 atoms): 534 to 2,094 s each on 16 vCPUs (AMD EPYC, Intel Xeon)."]}